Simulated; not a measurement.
{"formula": "Mn3Ni2", "space_group": "P4/mmm", "property": "Raman spectrum", "method": {"name": "harmonic modes at Γ, from force constants by displacements in r²SCAN", "program": "The DFT code, with our own scripts for the modes and their symmetries", "known_error": "In our tests on 8 metals, half of 23 measured Raman lines were met within 2.1%, but three were 13 to 15% off."}, "notes": ["The lines' areas aren't calculated.", "Scattering by magnons is left out.", "The k-points can move a metal's low modes far: in our tests a denser mesh raised one by half in one metal, and made a large imaginary one real in another.", "The remaining notes are on the crystal's structure and ground state.", "r²SCAN can give a metal moments that are too large, or that the real one lacks, and can choose the wrong order.", "r²SCAN's large moments on Mn made several metals' volumes over 5% too large in our tests."], "caution": "Some of these results are doubtful; see the notes after them.", "structure": {"cell": {"a": 2.894, "c": 15.382}, "sites": [["Mn", "1a", 0, 0, 0], ["Mn", "1d", 0.5, 0.5, 0.5], ["Mn", "2g", 0, 0, 0.1921], ["Mn", "2g", 0, 0, 0.3862], ["Ni", "2h", 0.5, 0.5, 0.0957], ["Ni", "2h", 0.5, 0.5, 0.2881]], "relaxed_in": "r²SCAN", "starting_structure": "a guess, made by putting other elements into another crystal's structure, and relaxing or resizing it with learned potentials"}, "values": {"lines_allowed_by_symmetry": 8, "strongest_line_cm-1": null, "strongest_line_percent_of_area": null, "strongest_line_efficiency_1e-9_per_cm_per_sr": null, "total_efficiency_1e-9_per_cm_per_sr": null, "lines": [{"frequency_cm-1": 82, "symmetry": "Eg", "kinetic_energy_and_motion": "Mn 51%, Ni 49%"}, {"frequency_cm-1": 90, "symmetry": "A1g", "kinetic_energy_and_motion": "Ni 53%, Mn 47%"}, {"frequency_cm-1": 157, "symmetry": "Eg", "kinetic_energy_and_motion": "Mn 74%, Ni 26%"}, {"frequency_cm-1": 182, "symmetry": "A1g", "kinetic_energy_and_motion": "Ni 74%, Mn 26%"}, {"frequency_cm-1": 206, "symmetry": "Eg", "kinetic_energy_and_motion": "Ni 76%, Mn 24%"}, {"frequency_cm-1": 232, "symmetry": "A1g", "kinetic_energy_and_motion": "Mn 59%, Ni 41%"}, {"frequency_cm-1": 246, "symmetry": "Eg", "kinetic_energy_and_motion": "Mn 51%, Ni 49%"}, {"frequency_cm-1": 268, "symmetry": "A1g", "kinetic_energy_and_motion": "Mn 69%, Ni 31%"}], "optical_modes_by_where_symmetry_allows_them": {"Raman": "4A1g + 4Eg", "infrared": "5A2u + 5Eu"}}, "ground_state": {"method": "r²SCAN", "program": "dft", "energy_above_hull_meV_per_atom": 0, "magnetic_order": "ferrimagnetic"}, "notes_on_the_results": {"notes": ["In r²SCAN the crystal has no gap, so any laser would be in resonance.", "A separate calculation of its harmonic spectrum, by frozen waves, found no imaginary mode at its own wavevectors."]}, "run_times": {"this_property": ["r²SCAN finite-difference Γ-point phonons with their ground state (10 atoms, 676 k-points, spin-polarised): 10 min on 16 vCPUs (Intel Xeon)."]}}